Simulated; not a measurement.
{"formula": "Sc4Ir2PtZn", "space_group": "R-3m", "property": "orbital make-up of the electronic states", "method": {"name": "r²SCAN, with Löwdin's projections of the states", "program": "our DFT code", "known_error": "In our tests on 61 crystals, our DFT code and VASP agreed within 0.05 eV on a centre and 1 point on a share nine times in ten, but another choice of orbitals often changes a share by 10 to 60% of itself, and typically moves a centre by 0.1 eV, or by 0.3 for an early metal's d and 0.7 for a metal's p."}, "notes": ["Our DFT code projects the states on free atoms' orbitals, made orthogonal by Löwdin's method, and our own script averages over energy, so counts and shares are approximate.", "A shell's centre is the mean energy of the middle 80% of its filled states, over all its element's atoms, and its marks are the means around their 10% and 90% points. Its count includes its share of the bonds, so a formally empty shell has one too.", "In our tests against measurement (in arXiv:1505.05245 and arXiv:2007.11150), r²SCAN put the d states of Zn and Cd 1.6 to 3.2 eV too high.", "Energies are from the Fermi level, and states are counted down to −12 eV, or −17 for Sc 3d and Zn 3d. A shell may have gaps between its marks, so its centre is a mean and needn't be a level. Weight in a distant band can pull a mark far out, and the centre too.", "Densities of states are of both spins, and are converged to about 5%, except beside narrow peaks and in dips. Those at the Fermi level are averaged over about 0.1 eV, so beside a steep edge they take in its tail.", "The rest of the states lies in shells that aren't named, such as most elements' outer s, or in no orbital, as between the atoms. Most metals' empty p shells aren't projected on, so their neighbours' counts and shares take in part of that weight.", "The d shell of Sc is wide enough to take in part of the neighbours' states, so its weight in the filled states and at the Fermi level can be too high.", "These states are calculated without spin–orbit coupling, which would split Ir 5d and Pt 5d."], "structure": {"cell": {"a": 4.595, "c": 22.569}, "sites": [["Sc", "6c", 0, 0, 0.1245], ["Sc", "6c", 0, 0, 0.3744], ["Ir", "6c", 0, 0, 0.2488], ["Pt", "3a", 0, 0, 0], ["Zn", "3b", 0, 0, 0.5]], "relaxed_in": "r²SCAN", "starting_structure": "a calculated one from the Alexandria database"}, "values": {"filled_shells": {"Sc 3d": {"electrons_per_atom": 1.9, "centre_eV": -2.76, "lower_mark_eV": -5.1, "upper_mark_eV": -0.6}, "Ir 5d": {"electrons_per_atom": 8.1, "centre_eV": -2.99, "lower_mark_eV": -4.4, "upper_mark_eV": -2.0}, "Pt 5d": {"electrons_per_atom": 8.9, "centre_eV": -4.1, "lower_mark_eV": -5.0, "upper_mark_eV": -2.4}, "Zn 3d": {"electrons_per_atom": 9.9, "centre_eV": -7.67, "lower_mark_eV": -7.7, "upper_mark_eV": -7.6}}, "states_at_the_fermi_level_per_eV_per_atom": 0.39, "mean_states_per_eV_per_atom_in_ranges_from_the_fermi_level": {"−1.5 to 0 eV": 0.38, "−0.3 to 0 eV": 0.36, "0 to 0.3 eV": 0.44, "0 to 1.5 eV": 0.76}, "shares_at_the_fermi_level_percent": {"Sc 3d": 37, "Ir 5d": 21, "Pt 5d": 7, "the rest": 35}, "states_at_the_fermi_level_per_eV_per_atom_of_its_element": {"Sc 3d": 0.29, "Ir 5d": 0.33, "Pt 5d": 0.22, "Zn 3d": 0.007}}, "ground_state": {"method": "r²SCAN", "program": "our DFT code", "energy_above_hull_meV_per_atom": 12, "magnetic_order": "none"}, "notes_on_the_results": {"notes": ["Within 1.5 eV of the Fermi level the density of states, per eV and atom and averaged over about 0.1 eV, is highest (1.25) at the upper end of that range. Within 1.5 eV of the Fermi level it is lowest (0.21) at −1.25 eV."]}, "run_times": {"this_property": ["Our DFT code, r²SCAN single point with density of states (8 atoms, 9×9×9 k-mesh, 17×17×17 k-mesh for the density of states): 24 s on 16 vCPUs (AMD EPYC)."]}}